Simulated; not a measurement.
{"formula": "Ba2Au7In", "space_group": "P-4m2", "property": "orbital make-up of the electronic states", "method": {"name": "r²SCAN, with Löwdin's projections of the states", "program": "our DFT code", "known_error": "In our tests on 61 crystals, our DFT code and VASP agreed within 0.05 eV on a centre and 1 point on a share nine times in ten, but another choice of orbitals often changes a share by 10 to 60% of itself, and typically moves a centre by 0.1 eV, or by 0.3 for an early metal's d and 0.7 for a metal's p."}, "notes": ["Our DFT code projects the states on free atoms' orbitals, made orthogonal by Löwdin's method, and our own script averages over energy, so counts and shares are approximate.", "A shell's centre is the mean energy of the middle 80% of its filled states, over all its element's atoms, and its marks are the means around their 10% and 90% points. Its count includes its share of the bonds, so a formally empty shell has one too.", "Energies are from the Fermi level, and states are counted down to −12 eV, or −17 for Ba 5p, In 5s and In 5p. A shell may have gaps between its marks, so its centre is a mean and needn't be a level. Weight in a distant band can pull a mark far out, and the centre too.", "Densities of states are of both spins, and are converged to about 5%, except beside narrow peaks and in dips. Those at the Fermi level are averaged over about 0.1 eV, so beside a steep edge they take in its tail.", "The empty d shell of Ba is projected on for the shares, and not for the counts.", "The d shell of Ba is wide enough to take in part of the neighbours' states, so its weight at the Fermi level can be too high.", "These states are calculated without spin–orbit coupling, which would split Au 5d, Ba 5p and In 5p."], "caution": "Some of these results are doubtful; see the notes after them.", "structure": {"cell": {"a": 4.552, "c": 11.951}, "sites": [["Ba", "2g", 0, 0.5, 0.2357], ["Au", "1a", 0, 0, 0], ["Au", "1b", 0.5, 0.5, 0], ["Au", "1c", 0.5, 0.5, 0.5], ["Au", "2g", 0, 0.5, 0.6381], ["Au", "2g", 0, 0.5, 0.8634], ["In", "1d", 0, 0, 0.5]], "relaxed_in": "r²SCAN", "starting_structure": "a calculated one from the Alexandria database"}, "values": {"filled_shells": {"Ba 5p": {"electrons_per_atom": 6.0, "centre_eV": -13.71, "lower_mark_eV": -13.8, "upper_mark_eV": -13.5}, "Au 5d": {"electrons_per_atom": 9.8, "centre_eV": -4.28, "lower_mark_eV": -5.6, "upper_mark_eV": -2.6}, "In 5s": {"electrons_per_atom": 1.6, "centre_eV": -5.25, "lower_mark_eV": -7.9, "upper_mark_eV": -1.2}, "In 5p": {"electrons_per_atom": 2.3, "centre_eV": -3.1, "lower_mark_eV": -6.4, "upper_mark_eV": -0.3}}, "states_at_the_fermi_level_per_eV_per_atom": 0.39, "mean_states_per_eV_per_atom_in_ranges_from_the_fermi_level": {"−1.5 to 0 eV": 0.3, "−0.3 to 0 eV": 0.36, "0 to 0.3 eV": 0.38, "0 to 1.5 eV": 0.43}, "shares_at_the_fermi_level_percent": {"Ba 5d": 21, "In 5p": 19, "Au 5d": 16, "In 5s": 2, "the rest": 41}, "states_at_the_fermi_level_per_eV_per_atom_of_its_element": {"Ba 5d": 0.42, "Au 5d": 0.09, "In 5s": 0.096, "In 5p": 0.74}}, "ground_state": {"method": "r²SCAN", "program": "our DFT code", "energy_above_hull_meV_per_atom": 36, "magnetic_order": "none"}, "notes_on_the_results": {"notes": ["Within 1.5 eV of the Fermi level the density of states, per eV and atom and averaged over about 0.1 eV, is highest (0.53) at +1.30 eV. Within 1.5 eV of the Fermi level it is lowest (0.20) at −1.00 eV.", "The rest of the states lies in shells that aren't named, such as most elements' outer s, or in no orbital, as between the atoms. At the Fermi level it is so large that the named shells are a poor description. Most metals' empty p shells aren't projected on, so their neighbours' counts and shares take in part of that weight."]}, "run_times": {"this_property": ["Our DFT code, r²SCAN single point with density of states, 2 runs (10 atoms, 192 k-points, 1,350-point k-mesh for the density of states): 36 to 61 s each on 16 vCPUs (Intel Xeon).", "Of these, the runs added for the analysis of the shells (methods run: r²SCAN) used 9.6 vCPU-minutes.", "Of these, the runs added for the analysis of the Fermi level (methods run: r²SCAN) used 16 vCPU-minutes.", "A calculation may also rest on runs that weren't added for it."]}}